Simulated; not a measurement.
{"series": "Capture at the (+2/+1) level of Cu on a cation's site, in several hosts", "what_changes": "the host", "about": "These values are gathered from the members' own records, and the series may have further members that aren't given here. A pair of members is compared in the methods that have both. The methods disagree on it if two put it in opposite orders, each by more than any stated margin, and it's otherwise too close to tell if one is within that margin. Signs are counted likewise. A percentage is null where the mean size is within the margin. Agreement between methods doesn't show that they're right.", "quantities": [{"quantity": "the level above the valence band, in eV", "methods_and_checks": ["DFT, in supercells of 120 to 224 sites, with the screened hybrid HSE06, r²SCAN with 1/ε∞ of exact exchange (DD-r²SCAN), the middle-range hybrid HISS and plain r²SCAN. Each has its own band edges and its own curves, along the line between the two charges' minima. A small v is a vacancy. HSE06's levels passed their lab check, missing 55 measured ones, mostly in Si, Ge and GaN, by 0.13 eV on average (10% of the gap), while HISS's and r²SCAN's failed it. HSE06's differences within a host missed by 0.14 eV, nearly their own mean size, its only three in oxides were about 0.4 eV too shallow, and no gate oxide or silicon nitride was checked."], "members": [{"member": "Cu_Ti in tetragonal SrTiO₃", "note": "Its own record has further notes.", "HSE06": 0.44, "DD-r²SCAN": 0.65, "HISS": 0.8}, {"member": "Cu_Ti in rutile TiO₂", "note": "Its own record has further notes. The search for starts, in HSE06 or r²SCAN, met a state well under its own lowest Cu_Ti(+2), at this charge or another, in which the host had rearranged further or another defect had formed. That state wasn't taken as a start. The search for starts, in HSE06 or r²SCAN, met a state well under its own lowest Cu_Ti(+1), at this charge or another, in which the host had rearranged further or another defect had formed. That state wasn't taken as a start.", "HSE06": 0.36, "DD-r²SCAN": 0.44, "HISS": 0.87}, {"member": "Cu_Ti in anatase TiO₂", "note": "Its own record has further notes. The search for starts, in HSE06 or r²SCAN, met a state well under its own lowest Cu_Ti(+2), at this charge or another, in which the host had rearranged further or another defect had formed. That state wasn't taken as a start. The search for starts, in HSE06 or r²SCAN, met a state well under its own lowest Cu_Ti(+1), at this charge or another, in which the host had rearranged further or another defect had formed. That state wasn't taken as a start.", "HSE06": 0.71, "DD-r²SCAN": 0.89, "HISS": 1.22, "r²SCAN": 0.06}, {"member": "Cu_La in hexagonal La₂O₃", "note": "Its own record has further notes. In Cu_La(+2), Cu has left its site. In Cu_La(+1), Cu has left its site. It's outside the gap in r²SCAN. The search for starts, in HSE06 or r²SCAN, met a state well under its own lowest Cu_La(+2), at this charge or another, in which the host had rearranged further or another defect had formed. That state wasn't taken as a start. The search for starts, in HSE06 or r²SCAN, met a state well under its own lowest Cu_La(+1), at this charge or another, in which the host had rearranged further or another defect had formed. That state wasn't taken as a start.", "HSE06": 0.52, "DD-r²SCAN": 1.06, "HISS": 1.09, "r²SCAN": -0.06}, {"member": "Cu_Zr in monoclinic ZrO₂", "note": "Its own record has further notes. The search for starts, in HSE06 or r²SCAN, met a state well under its own lowest Cu_Zr(+2), at this charge or another, in which the host had rearranged further or another defect had formed. That state wasn't taken as a start. The search for starts, in HSE06 or r²SCAN, met a state well under its own lowest Cu_Zr(+1), at this charge or another, in which the host had rearranged further or another defect had formed. That state wasn't taken as a start.", "HSE06": 0.3, "DD-r²SCAN": 0.7, "HISS": 0.8}, {"member": "Cu_Al in rhombohedral LaAlO₃", "note": "Its own record has further notes. It's outside the gap in r²SCAN.", "DD-r²SCAN": 0.4, "HISS": 0.33, "r²SCAN": -0.01}, {"member": "Cu_Y in bixbyite Y₂O₃", "note": "It lies on site 2 of Y's 2 kinds (6 O at a mean 2.28 Å in the crystal). Its own record has further notes. It's outside the gap in r²SCAN.", "HSE06": 0.39, "DD-r²SCAN": 1.18, "HISS": 0.98, "r²SCAN": -0.23}]}, {"quantity": "the mean of the two charges' relaxation energies, in eV", "methods_and_checks": ["DFT, in supercells of 120 to 224 sites, with the screened hybrid HSE06, r²SCAN with 1/ε∞ of exact exchange (DD-r²SCAN), the middle-range hybrid HISS and plain r²SCAN. Each has its own band edges and its own curves, along the line between the two charges' minima. A small v is a vacancy. These missed their lab check: 20 in HSE06, mostly in GaN, were too large by 0.17 eV on average (53% of their mean), as an offset and not a factor, though changes within a host were good to 28%."], "members": [{"member": "Cu_Ti in tetragonal SrTiO₃", "note": "Its own record has further notes. HSE06's and DD-r²SCAN's rest on an extended curve.", "HSE06": 1.33, "DD-r²SCAN": 1.31, "HISS": 1.38}, {"member": "Cu_Ti in rutile TiO₂", "note": "Its own record has further notes. HSE06's, DD-r²SCAN's and HISS's rest on an extended curve.", "HSE06": 1.12, "DD-r²SCAN": 1.11, "HISS": 1.31}, {"member": "Cu_Ti in anatase TiO₂", "note": "Its own record has further notes. HSE06's, DD-r²SCAN's and r²SCAN's rest on an extended curve.", "HSE06": 1.04, "DD-r²SCAN": 1.08, "HISS": 1.17, "r²SCAN": 0.74}, {"member": "Cu_La in hexagonal La₂O₃", "note": "Its own record has further notes. In Cu_La(+2), Cu has left its site. In Cu_La(+1), Cu has left its site. HSE06's, DD-r²SCAN's and r²SCAN's rest on an extended curve.", "HSE06": 1.03, "DD-r²SCAN": 1.11, "HISS": 1.17, "r²SCAN": 0.47}, {"member": "Cu_Zr in monoclinic ZrO₂", "note": "Its own record has further notes. HSE06's, DD-r²SCAN's and HISS's rest on an extended curve.", "HSE06": 1.13, "DD-r²SCAN": 1.26, "HISS": 1.4}, {"member": "Cu_Al in rhombohedral LaAlO₃", "note": "Its own record has further notes.", "HSE06": 0.78, "DD-r²SCAN": 0.84, "HISS": 0.93, "r²SCAN": 0.58}, {"member": "Cu_Y in bixbyite Y₂O₃", "note": "It lies on site 2 of Y's 2 kinds (6 O at a mean 2.28 Å in the crystal). Its own record has further notes. HSE06's and r²SCAN's rest on an extended curve.", "HSE06": 1.11, "DD-r²SCAN": 1.29, "HISS": 1.35, "r²SCAN": 0.71}], "agreement": {"margin": 0.03, "all methods": {"on_each_member's_sign": {"agree": 7, "disagree": 0}, "on_each_pair's_order": {"agree": 11, "disagree": 1, "too_close_to_tell": 9}}, "DD-r²SCAN against HSE06": {"on_each_member's_sign": {"agree": 7, "disagree": 0}, "on_each_pair's_order": {"agree": 14, "disagree": 0, "too_close_to_tell": 7}, "mean_difference": 0.0657, "mean_absolute_difference_as_percent_of_the_mean_size": 6.9, "mean_absolute_difference_in_changes_between_members_as_percent_of_their_mean_size": 47.7}, "HISS against HSE06": {"on_each_member's_sign": {"agree": 7, "disagree": 0}, "on_each_pair's_order": {"agree": 15, "disagree": 0, "too_close_to_tell": 6}, "mean_difference": 0.167, "mean_absolute_difference_as_percent_of_the_mean_size": 15.5, "mean_absolute_difference_in_changes_between_members_as_percent_of_their_mean_size": 48.2}, "r²SCAN against HSE06": {"on_each_member's_sign": {"agree": 4, "disagree": 0}, "on_each_pair's_order": {"agree": 3, "disagree": 1, "too_close_to_tell": 2}, "mean_difference": -0.365, "mean_absolute_difference_as_percent_of_the_mean_size": 36.9, "mean_absolute_difference_in_changes_between_members_as_percent_of_their_mean_size": 118.0}}}, {"quantity": "the classical barrier to capturing an electron, in eV, where the level is in the gap and the curves give one under 2.5", "methods_and_checks": ["DFT, in supercells of 120 to 224 sites, with the screened hybrid HSE06, r²SCAN with 1/ε∞ of exact exchange (DD-r²SCAN), the middle-range hybrid HISS and plain r²SCAN. Each has its own band edges and its own curves, along the line between the two charges' minima. A small v is a vacancy. These missed their lab check: half of 16 in HSE06 were 0.12 to 2.3 eV where the measured activation energy is under 0.09, so a high one doesn't show that the real capture is slow."], "members": [{"member": "Cu_Ti in tetragonal SrTiO₃", "note": "Its own record has further notes. HSE06's rests on an extended curve."}, {"member": "Cu_Ti in rutile TiO₂", "note": "Its own record has further notes. HSE06's, DD-r²SCAN's and HISS's rest on an extended curve."}, {"member": "Cu_Ti in anatase TiO₂", "note": "Its own record has further notes. HSE06's, DD-r²SCAN's, HISS's and r²SCAN's rest on an extended curve."}, {"member": "Cu_La in hexagonal La₂O₃", "note": "Its own record has further notes. In Cu_La(+2), Cu has left its site. In Cu_La(+1), Cu has left its site. HSE06's is over 2.5."}, {"member": "Cu_Zr in monoclinic ZrO₂", "note": "Its own record has further notes. HSE06's is over 2.5."}, {"member": "Cu_Al in rhombohedral LaAlO₃", "note": "Its own record has further notes. HSE06's is over 2.5."}, {"member": "Cu_Y in bixbyite Y₂O₃", "note": "It lies on site 2 of Y's 2 kinds (6 O at a mean 2.28 Å in the crystal). Its own record has further notes. HSE06's is over 2.5."}]}, {"quantity": "the classical barrier to capturing a hole, in eV, where the level is in the gap and the curves give one under 2.5", "methods_and_checks": ["DFT, in supercells of 120 to 224 sites, with the screened hybrid HSE06, r²SCAN with 1/ε∞ of exact exchange (DD-r²SCAN), the middle-range hybrid HISS and plain r²SCAN. Each has its own band edges and its own curves, along the line between the two charges' minima. A small v is a vacancy. These missed their lab check: half of 16 in HSE06 were 0.12 to 2.3 eV where the measured activation energy is under 0.09, so a high one doesn't show that the real capture is slow."], "members": [{"member": "Cu_Ti in tetragonal SrTiO₃", "note": "Its own record has further notes. DD-r²SCAN's and HISS's rest on an extended curve.", "DD-r²SCAN": 0.06}, {"member": "Cu_Ti in rutile TiO₂", "note": "Its own record has further notes. HSE06's, DD-r²SCAN's and HISS's rest on an extended curve.", "HISS": 0.05}, {"member": "Cu_Ti in anatase TiO₂", "note": "Its own record has further notes. HSE06's, DD-r²SCAN's and r²SCAN's rest on an extended curve.", "HSE06": 0.03, "DD-r²SCAN": 0.01, "HISS": 0.0}, {"member": "Cu_La in hexagonal La₂O₃", "note": "Its own record has further notes. In Cu_La(+2), Cu has left its site. In Cu_La(+1), Cu has left its site. HSE06's and DD-r²SCAN's rest on an extended curve.", "HSE06": 0.06, "DD-r²SCAN": 0.0, "HISS": 0.0}, {"member": "Cu_Zr in monoclinic ZrO₂", "note": "Its own record has further notes. HSE06's, DD-r²SCAN's and HISS's rest on an extended curve.", "DD-r²SCAN": 0.05, "HISS": 0.06}, {"member": "Cu_Al in rhombohedral LaAlO₃", "note": "Its own record has further notes.", "DD-r²SCAN": 0.05, "HISS": 0.09}, {"member": "Cu_Y in bixbyite Y₂O₃", "note": "It lies on site 2 of Y's 2 kinds (6 O at a mean 2.28 Å in the crystal). Its own record has further notes.", "DD-r²SCAN": 0.0, "HISS": 0.03}]}]}